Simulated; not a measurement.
{"formula": "K3Cr(O2)4", "space_group": "I-42m", "property": "relaxed structure and formation energy", "method": {"name": "r²SCAN", "program": "dft", "known_error": "On oxides and halides in our tests, it missed measured formation enthalpies by 0.07 eV per atom and volumes by 1% on average. Its competing phases and elements may have used any of our builds. Put on one zero, their energies agreed within 0.13 meV per atom in nine of ten, but about one magnetic run in fifty ended in another state."}, "notes": ["A learned potential took the relaxation's first steps, and DFT finished it. No distortion of lower symmetry was looked for, except any that an order of spins or orbitals brings, so the crystal may be unstable against one.", "The hull is built from a list of measured and predicted phases of these elements, in the same method. Most of those were relaxed by a learned potential and then loosely by DFT, which in a few left the potential's cell as it was.", "In our tests the cohesive energies of 22 transition metals missed by 0.4 eV per atom on average, and a compound carries its elements' errors in proportion.", "A label such as K1 counts that element's sites, in the structure's order.", "The formation energy is relative to bcc K, antiferromagnetic bcc Cr and O₂ molecules.", "Our list of phases has no other structure of this formula, so none was compared.", "r²SCAN can choose the wrong magnetic order, or give one to a crystal that really has none."], "caution": "Some of these results are doubtful; see the notes after them.", "values": {"formation_energy_eV_per_atom": -1.274, "energy_above_hull_meV_per_atom": 220, "cohesive_energy_eV_per_atom": 3.67, "band_gap_eV": 2.49, "gap_is_direct": false, "least_direct_gap_eV": 2.53, "density_g_per_cm3": 2.92, "volume_Å3_per_atom": 14.11, "magnetic_order": "ferromagnetic", "kind_of_order_is_decided_in_this_method": false, "net_moment_μB_per_formula_unit": 1.0, "dimensions_of_bonding": 3, "is_polar": false, "nearest_neighbours_Å": {"O–O": 1.43, "Cr–O": 1.87, "K–O": 2.66}, "neighbours": {"K1": "8 O (4 at 2.71 and 4 at 2.79 Å)", "K2": "12 O (4 at 2.66, 4 at 2.99 and 4 at 3.13 Å)", "Cr": "8 O (4 at 1.87 and 4 at 1.95 Å)", "O1": "1 O at 1.43 Å, 1 Cr at 1.87 Å (O–O–Cr 71°) and 3 K (2 at 2.66 and 1 at 2.71 Å)", "O2": "1 O at 1.43 Å, 1 Cr at 1.95 Å (O–O–Cr 65°) and 5 K (1 at 2.79, 2 at 2.99 and 2 at 3.13 Å)"}, "shortest_distances_of_other_pairs_Å": {"K–K": 3.77, "K–Cr": 3.77}, "lowest_mixture_of_other_formulas": [{"formula": "K2CrO4", "space_group": "Pnma", "share_of_atoms": 0.583, "formation_energy_eV_per_atom": -2.149, "structure_is_from": "the Materials Project"}, {"formula": "KO2", "space_group": "Immm", "share_of_atoms": 0.25, "formation_energy_eV_per_atom": -0.945, "structure_is_by_analogy": true}, {"formula": "O2", "space_group": "C2/m", "share_of_atoms": 0.167, "formation_energy_eV_per_atom": -0.028, "structure_is_from": "the Materials Project"}], "energy_above_that_mixture_meV_per_atom": 220}, "measured": ["Measured at 173 K: a = 6.694 Å and c = 7.574 Å (Wood et al., Inorganic Chemistry, 2000; COD 4320923). The relaxed volume is 0.2% smaller. In the measured cell, the relaxed fractional coordinates put every atom within 0.02 Å of its measured place.", "The measured highest Raman-active phonon that isn't an LO mode is 919 cm⁻¹, at room temperature, by Raman scattering, on a powder (Haxhillazi, thesis, 2003).", "Measured: density 2.89 g/cm³ (tetragonal).", "Measured: volume 14.14 Å³/atom (173 K, diffraction)."], "structure": {"cell": {"a": 6.698, "c": 7.547}, "sites": [["K", "2a", 0, 0, 0], ["K", "4d", 0, 0.5, 0.25], ["Cr", "2b", 0, 0, 0.5], ["O", "8i", 0.1335, 0.1335, 0.3183], ["O", "8i", 0.2055, 0.2055, 0.485]], "relaxed_in": "r²SCAN", "before_relaxation": {"source": "a measured one from the Crystallography Open Database", "space_group": "I-42m", "cell": {"a": 6.694, "c": 7.574}, "sites": [["K", "2a", 0, 0, 0], ["K", "4d", 0, 0.5, 0.25], ["Cr", "2b", 0, 0, 0.5], ["O", "8i", 0.1348, 0.1348, 0.3175], ["O", "8i", 0.2066, 0.2066, 0.4869]]}}, "notes_on_the_results": {"notes": ["Another state ties with parallel spins, which are shown by convention.", "The lowest orders that were compared lie within 1 meV per magnetic atom of each other, so in this method the crystal would order only below about 10 K, if at all, unless other pairs of spins couple more strongly.", "The relaxed crystal is itself among the listed phases, one from the Materials Project, and the Materials Project or the COD lists a sample in its space group.", "The magnetic order is undecided, since the lowest states are too close to rank with confidence.", "The gap depends on the order: in r²SCAN and on the same k-points, another state, with opposed spins and no net moment, has a gap that is 0.07 eV wider.", "The band gap runs from the top of the valence bands at the zone-boundary point k = (0.5, 0.5, 0) in the majority spin to the bottom of the conduction bands at the zone-boundary point k = (0, 0, 1) in the other. The least direct gap within one spin lies at the zone-boundary point k = (0.5, 0.5, 0). Here k is in the reciprocal axes of the conventional cell.", "Without a U, the gap in r²SCAN of a compound with moments on an open d shell can be several times too narrow."]}, "run_times": {"relaxation_and_ground_state": ["r²SCAN single point, 5 runs (spin-polarised): from 8 s (12 atoms, 4×4×4 k-mesh, light settings) to 1.9 min (24 atoms, 108 k-points) on 4 vCPUs, summing to 3.0 min.", "r²SCAN single point (24 atoms, 32 k-points, spin-polarised, light settings): 13 s on 16 vCPUs (AMD EPYC).", "r²SCAN relaxation (12 atoms, 75 k-points, spin-polarised, 7 steps): 14 s on 4 vCPUs (Intel Xeon 6975P-C).", "r²SCAN single point, 3 runs (light settings): from 6 s (12 atoms, 75 k-points) to 14 s (24 atoms, 32 k-points, spin-polarised) on 4 vCPUs (AMD EPYC), summing to 28 s.", "r²SCAN single point with band energies, 2 runs (12 atoms, 6×6×6 k-mesh, spin-polarised): 12 s (bands at 59 k-points) and 15 s (bands at 39 k-points) on 16 vCPUs (AMD EPYC).", "r²SCAN single point with band energies (12 atoms, 6×6×6 k-mesh, bands at 21 k-points, spin-polarised): 21 s on 4 vCPUs (AMD EPYC).", "Together these used 27 vCPU-minutes."]}}